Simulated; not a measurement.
{"capacitor": "A film of wurtzite Al₀.₆₇Sc₀.₃₃N (0001), 8 cation planes thick, at the polar bulk's lattice, between Ti-ended TiN(111) electrodes, with Sc in place of all the outermost cations at the top face", "model": "It's a periodic stack at 0 K, which starts as one domain with abrupt, coherent interfaces, though the search may move their outermost anions. One slab of the electrode joins the film's top to the next image's bottom, which shorts the capacitor. The cell's area is 27.6 Å², each plane has 3 of the film's cations, and the electrodes are strained onto it. The alloy is one ordered arrangement, with the same composition in every layer, and its rarer cations in zigzag chains of neighbours across the film, so its gap can differ from a random alloy's. Unless a change is named, the film starts stoichiometric, in whole bilayers. Polarisation is counted from the flat, layered form's, so it points to the metal-polar face.", "method": "Plane-wave PAW DFT in VASP 6.6.1 at 520 eV, with 6 irreducible k-points, Gaussian smearing of 0.15 eV and no spin. For each face the learned potential PET-MAD proposed structures, from a basin-hopping search of the registry and the outermost atoms' places, at one orientation of the electrode. Where it found several low ones, they were ranked by three DFT steps each, in a film of 6 cation planes whose middle was held as in the bulk. The whole stack's atoms and its third cell vector were then relaxed in r²SCAN+rVV10, with PET-MAD proposing the steps. Every other method is a single point on that structure. A barrier is the distance from the Fermi level to the film's band edge, extrapolated to its outermost cations along the straight line of the electrostatic potential at its middle's atoms, whose slope is the field. In a polar (001) fluorite that line is fitted with a tail from each face, which falls to 31% a plane, so its field is the one that the middle would have without the faces' distortions. r²SCAN+rVV10's edges are those of a crystal that repeats the film's middle, on a Γ-centred mesh and without spin–orbit coupling. Each other method's edges are those, moved by its difference from r²SCAN+rVV10 in the bulk. r²SCAN+rVV10, PBEsol, LDA and RPBE, whose gaps are too small, are each self-consistent in the whole stack, as is TASK, whose gap is wider. The values with HSE06's edges keep r²SCAN+rVV10's potential and Fermi level in the stack. The polarisation is the Berry phase of the crystal that repeats the middle, and the displacement field adds the electrons' response to the film's field, by PBEsol's optical permittivity. A layer's offset is null where it lacks a fifth or more of the bulk's anions. A contact is a pair within 1.2 times the sum of its covalent radii, and isn't a bond where anions lie between two metals.", "known_errors": "These ideal interfaces miss our marks against measured ones, which are rough, oxidised and full of defects. Our 52 barriers with HSE06's edges are a mean of 0.6 eV (28%) off, counting three that we couldn't calculate as wholly wrong, and their changes between electrodes 0.47 eV (94%), with 71% of signs right. In GaN the Fermi level always came out too near the valence band, by up to 1.2 eV. In our own tests, HSE06 in the whole stack differed from its edges alone by a mean of 0.15 eV, and by up to 0.7 (25%). An electrode twice as thick moved two stacks' barriers by up to 0.07 eV (3%), and Quantum ESPRESSO matched VASP's PBEsol barriers to a mean of 0.01 eV (under 1%). The barriers' changes on switching also miss our mark. Eight are a mean of 0.7 eV (130%) from measured ones, which is worse than guessing no change. SrRuO₃'s screening length on BaTiO₃ is 2.1 and 3.4 times two measured ones. An electrode twice as thick moved two stacks' changes by 0.05 eV (14 and 10%). The four built-in voltages that we checked against measurements were a mean of 1.3 V (about 190%) off, and two had the wrong sign. These energies have no measured values to be checked against. Faces of nearly the same energy can have very different barriers, and the search can miss a lower one. Between HfO₂, Hf₀.₅Zr₀.₅O₂ and ZrO₂ on one electrode, beyond the usual shift between those films, 30% of the barriers differed by over 0.25 eV (14% of their mean), and the worst by 2.5 eV, which can reverse the change on switching. So such a difference may come from the face that was found, and not from the film or electrode.", "doubts": ["The electrode is strained by up to 5.6%.", "Some of these results are doubtful; see the notes after them."], "the_film's_bulk": {"lattice": "stress-free", "atoms_in_its_cell": 12, "that_cell's_r²SCAN+rVV10_edges_A": [5.636, 5.657, 4.96], "angles_deg": [90.0, 90.0, 119.9], "gaps_eV": {"r²SCAN+rVV10": 3.28, "PBEsol": 2.8, "LDA": 2.75, "RPBE": 2.94, "TASK": 3.93, "HSE06": 4.2}, "the_polar_phase's_r²SCAN+rVV10_polarisation_across_the_film_uC_per_cm2": 106.3, "its_PBEsol_optical_permittivity": 5.7}, "the_electrodes": {"crystal": "rock-salt TiN", "face": "Ti-ended TiN(111)", "r²SCAN+rVV10_bulk_a_b_c_A": [4.222, 4.222, 4.222], "principal_strains_to_fit_the_film_percent": [-5.1, -5.6], "atomic_planes": 7, "atoms_in_its_first_plane": {"Ti": 4}}, "on_switching": {"about": "Each polarity has its own lowest interfaces, so these include any change in their bonding or registry, which a real electrode may not follow. The effective screening length is ε₀ times the barrier's change over the displacement field's, and is negative where that bonding outweighs the imperfect screening.", "the_bottom_electrode": {"electron_barrier_with_the_polarisation_pointing_away_less_towards_it_eV": {"r²SCAN+rVV10": -1.31, "PBEsol": -1.22, "LDA": -1.2, "RPBE": -1.25, "TASK": -1.38, "the_methods_agree_in_sign": "yes", "PBEsol_on_a_finer_k-mesh": -1.25}, "r²SCAN+rVV10_effective_screening_length_A": -0.049}, "the_top_electrode": {"electron_barrier_with_the_polarisation_pointing_away_less_towards_it_eV": {"r²SCAN+rVV10": -2.1, "PBEsol": -1.76, "LDA": -1.7, "RPBE": -1.85, "TASK": -2.43, "the_methods_agree_in_sign": "yes", "PBEsol_on_a_finer_k-mesh": -1.76}, "r²SCAN+rVV10_effective_screening_length_A": -0.078}, "built-in_voltage_as_the_top's_electron_barrier_less_the_bottom's_interpolated_to_no_displacement_field_V": {"the_methods_agree_in_sign": "yes"}, "mean_of_the_two_electron_barriers_upwards_less_downwards_eV": {"r²SCAN+rVV10": 0.4, "PBEsol": 0.27, "LDA": 0.25, "RPBE": 0.3, "TASK": 0.53, "the_methods_agree_in_sign": "yes"}, "energy_polarised_upwards_less_downwards_J_per_m2": {"r²SCAN+rVV10": 0.46, "PBEsol": 0.49, "LDA": 0.43, "RPBE": 0.51, "the_methods_agree_in_sign": "yes", "PBEsol_on_a_finer_k-mesh": 0.47}, "r²SCAN+rVV10_voltage_on_the_top_electrode_that_would_make_both_equally_stable_to_first_order_V": -0.19}, "what_the_change_does": {"about": "These are against the same capacitor with no change. The changed face was searched afresh, so they include any change in its reconstruction or registry, which can outweigh a small change's own effect.", "without_the_change": "It stays polar, with 106% of the bulk's polarisation across its middle.", "polarised_upwards": {"outcome": "It stays polar, with 103% of the bulk's polarisation across its middle.", "shift_of_the_top's_electron_barrier_eV": {"the_methods_agree_in_sign": "yes"}}, "polarised_downwards": {"outcome": "It stays polar, with 112% of the bulk's polarisation across its middle.", "shift_of_the_top's_electron_barrier_eV": {"r²SCAN+rVV10": -1.38, "PBEsol": -1.15, "LDA": -1.12, "RPBE": -1.2, "TASK": -1.62, "the_methods_agree_in_sign": "yes"}}}, "polarised_upwards": {"outcome": "It stays polar, with 103% of the bulk's polarisation across its middle.", "between_the_outermost_cation_planes_A": 17.54, "barriers_at_the_bottom_and_top_eV": {"HSE06's edges on r²SCAN+rVV10's line-up": {"for_electrons": [0.9, 1.8], "for_holes": [3.31, 2.41]}, "r²SCAN+rVV10": {"for_electrons": [0.57, 1.47], "for_holes": [2.74, 1.84]}, "PBEsol": {"for_electrons": [0.4, 1.17], "for_holes": [2.41, 1.64]}, "LDA": {"for_electrons": [0.38, 1.11], "for_holes": [2.39, 1.66]}, "RPBE": {"for_electrons": [0.48, 1.3], "for_holes": [2.48, 1.66]}, "TASK": {"for_electrons": [0.8, 1.81], "for_holes": [3.14, 2.14]}, "PBEsol_on_a_finer_k-mesh": {"for_electrons": [0.38, 1.18], "for_holes": [2.43, 1.64]}}, "r²SCAN+rVV10_in_the_middle": {"upward_polarisation_of_its_structure_at_no_field_uC_per_cm2": 109.6, "upward_displacement_field_uC_per_cm2": 112.2, "strain_across_the_film_percent": 0.5}, "r²SCAN+rVV10_cation_planes_from_the_bottom": {"height_A": [0.0, 2.46, 4.94, 7.44, 9.94, 12.41, 14.89, 17.54], "cations'_offset_above_their_layer's_anions_A": [0.62, 0.51, 0.52, 0.53, 0.53, 0.51, 0.52, 0.0], "that_offset_in_the_bulk_A": [0.5, 0.5, 0.5, 0.5, 0.5, 0.5, 0.5, 0.5], "states_at_the_Fermi_level_per_eV_and_cation": [0.059, 0.0076, 0.00079, 0.00015, 0.00038, 0.0029, 0.011, 0.097], "cations'_mean_Bader_charge_e": [2.14, 2.23, 2.23, 2.23, 2.23, 2.22, 1.9, 1.63]}, "r²SCAN+rVV10_interfaces": {"bottom": {"outermost_cations_to_the_electrode's_first_plane_A": 2.46, "that_plane's_buckling_A": 0.08, "outermost_non-metals'_heights_beyond_those_cations_A": {"N": [0.19, 0.83, 0.85]}, "contacts_from_the_film_to_the_electrode": [{"pair": "N–Ti", "per_nm2": 25.3, "shortest_and_mean_A": [2.23, 2.3]}, {"pair": "Al–Ti", "per_nm2": 14.5, "shortest_and_mean_A": [2.63, 2.87]}, {"pair": "Sc–Ti", "per_nm2": 14.5, "shortest_and_mean_A": [2.69, 3.18]}], "Bader_charge_of_the_electrode's_nearer_half_e_per_nm2": 5.89, "outermost_non-metals'_mean_Bader_charges_e": {"N": -2.18}, "search": "Of 192 structures relaxed on PET-MAD, no other was distinct and low enough to try in DFT."}, "top": {"outermost_cations_to_the_electrode's_first_plane_A": 2.8, "that_plane's_buckling_A": 0.06, "outermost_non-metals'_heights_beyond_those_cations_A": {"N": [-0.72, -0.65, 1.39]}, "contacts_from_the_film_to_the_electrode": [{"pair": "N–Ti", "per_nm2": 10.9, "shortest_and_mean_A": [2.12, 2.12]}, {"pair": "Sc–Ti", "per_nm2": 43.4, "shortest_and_mean_A": [2.92, 3.45]}], "the_film_is_reconstructed_here": "Its last bilayer has flipped over, with N outside its cations.", "Bader_charge_of_the_electrode's_nearer_half_e_per_nm2": 1.48, "outermost_non-metals'_mean_Bader_charges_e": {"N": -1.92}, "search": "PET-MAD relaxed 192 structures, and DFT tried 4. In J/m² over the chosen one they had 0.17, 0.42, 0.21, 0.00 in r²SCAN+rVV10, roughly, and -0.17, -0.10, -0.04, 0.00 on PET-MAD."}}, "r²SCAN+rVV10_structure": {"formula": "N36Sc10Al14Ti16", "cell_A": [[5.636, 0.0, 0.0], [-2.818, 4.905, 0.0], [-1.766, -0.014, 30.245]], "atoms_x_y_z_A": "Ti 1.74 3.25 -4.90; Ti -1.07 3.27 -4.90; Ti 0.34 0.80 -4.89; Ti 3.14 0.79 -4.89; N 4.55 1.63 -3.68; N 3.15 4.11 -3.67; N 0.32 4.07 -3.65; N 1.76 1.62 -3.64; Ti 1.73 4.90 -2.49; Ti 0.32 2.42 -2.48; Ti 3.16 2.51 -2.47; Ti -1.07 4.90 -2.41; N 1.72 3.12 -0.85; N 4.54 1.79 -0.83; N 1.97 0.00 -0.19; Al 2.79 1.67 -0.01; Al -0.03 3.24 0.00; Sc 5.54 0.00 0.01; N 0.14 3.07 1.84; N 2.96 1.85 1.84; N 5.49 0.01 2.17; Sc 1.98 0.01 2.32; Al -0.93 1.70 2.53; Al 1.89 3.22 2.53; N -1.01 1.81 4.39; N 1.80 3.11 4.39; N 2.07 0.01 4.49; Sc 5.61 0.01 4.85; Al 0.03 3.25 4.99; Al 2.85 1.67 4.99; N 0.10 3.14 6.86; N 2.92 1.77 6.86; N 5.52 0.01 7.01; Sc 1.95 0.01 7.42; Al -0.93 1.68 7.45; Al 1.89 3.24 7.45; N -1.01 1.78 9.33; N 1.81 3.13 9.33; N 2.03 0.00 9.57; Sc 5.57 0.00 9.90; Al 0.04 3.21 9.95; Al 2.85 1.70 9.95; N 2.94 1.81 11.82; N 0.12 3.11 11.83; N 5.50 0.00 12.05; Sc 1.98 0.01 12.31; Al -0.94 1.69 12.46; Al 1.89 3.22 12.47; N -1.01 1.80 14.35; N 1.81 3.11 14.35; N 2.07 0.00 14.40; Sc 0.00 0.01 14.79; Al 0.02 3.26 14.94; Al 2.84 1.65 14.95; N 0.03 3.25 16.81; N 0.00 0.00 16.88; Sc 1.94 0.05 17.49; Sc 1.93 3.20 17.55; Sc 4.65 1.64 17.56; N 2.80 1.60 18.92; Ti 2.84 0.00 20.31; Ti 1.40 2.38 20.32; Ti 4.17 2.44 20.33; Ti 2.80 4.88 20.37; N -0.02 3.24 21.51; N 1.40 0.78 21.52; N 2.79 3.25 21.52; N 4.22 0.80 21.52; Ti -1.42 4.06 22.77; Ti 2.80 1.61 22.77; Ti -0.02 1.61 22.77; Ti 1.39 4.06 22.77; N 2.80 4.88 24.05; N 4.21 2.43 24.06; N -0.02 4.88 24.07; N 1.39 2.43 24.07"}}, "polarised_downwards": {"outcome": "It stays polar, with 112% of the bulk's polarisation across its middle.", "between_the_outermost_cation_planes_A": 17.47, "barriers_at_the_bottom_and_top_eV": {"HSE06's edges on r²SCAN+rVV10's line-up": {"for_electrons": [2.21, -0.3], "for_holes": [2.25, 4.76]}, "r²SCAN+rVV10": {"for_electrons": [1.87, -0.64], "for_holes": [1.68, 4.19]}, "PBEsol": {"for_electrons": [1.62, -0.59], "for_holes": [1.44, 3.65]}, "LDA": {"for_electrons": [1.58, -0.59], "for_holes": [1.44, 3.61]}, "RPBE": {"for_electrons": [1.73, -0.55], "for_holes": [1.48, 3.76]}, "TASK": {"for_electrons": [2.18, -0.62], "for_holes": [2.01, 4.82]}, "PBEsol_on_a_finer_k-mesh": {"for_electrons": [1.63, -0.59], "for_holes": [1.43, 3.65]}}, "upward_field_in_the_film_MV_per_cm": {"r²SCAN+rVV10": -14.4, "PBEsol": -12.7, "LDA": -12.4, "RPBE": -13.1, "TASK": -16.1}, "r²SCAN+rVV10_in_the_middle": {"upward_polarisation_of_its_structure_at_no_field_uC_per_cm2": -118.6, "upward_displacement_field_uC_per_cm2": -125.9, "strain_across_the_film_percent": 1.3}, "r²SCAN+rVV10_cation_planes_from_the_bottom": {"height_A": [0.0, 2.53, 5.04, 7.56, 10.07, 12.57, 15.09, 17.47], "cations'_offset_above_their_layer's_anions_A": [-0.6, -0.56, -0.57, -0.57, -0.57, -0.57, -0.69, -1.0], "that_offset_in_the_bulk_A": [-0.5, -0.5, -0.5, -0.5, -0.5, -0.5, -0.5, -0.5], "states_at_the_Fermi_level_per_eV_and_cation": [0.019, 0.0057, 0.001, 0.00039, 0.0019, 0.01, 0.067, 0.25], "cations'_mean_Bader_charge_e": [1.71, 2.22, 2.22, 2.23, 2.23, 2.22, 2.18, 1.71]}, "r²SCAN+rVV10_interfaces": {"bottom": {"outermost_cations_to_the_electrode's_first_plane_A": 2.61, "that_plane's_buckling_A": 0.2, "outermost_non-metals'_heights_beyond_those_cations_A": {"N": [-0.63, -0.62, -0.54]}, "contacts_from_the_film_to_the_electrode": [{"pair": "Sc–Ti", "per_nm2": 25.3, "shortest_and_mean_A": [2.77, 3.69]}, {"pair": "Al–Ti", "per_nm2": 21.7, "shortest_and_mean_A": [3.01, 3.03]}], "Bader_charge_of_the_electrode's_nearer_half_e_per_nm2": -0.04, "outermost_non-metals'_mean_Bader_charges_e": {"N": -2.23}, "search": "PET-MAD relaxed 192 structures, and DFT tried 4. In J/m² over the chosen one they had 0.00, 0.58, 0.59, 0.72 in r²SCAN+rVV10, roughly, and 0.00, 0.15, 0.19, 0.21 on PET-MAD."}, "top": {"outermost_cations_to_the_electrode's_first_plane_A": 2.62, "that_plane's_buckling_A": 0.01, "outermost_non-metals'_heights_beyond_those_cations_A": {"N": [0.66, 1.15, 1.18]}, "contacts_from_the_film_to_the_electrode": [{"pair": "N–Ti", "per_nm2": 25.3, "shortest_and_mean_A": [1.95, 2.15]}, {"pair": "Sc–Ti", "per_nm2": 43.4, "shortest_and_mean_A": [2.78, 3.31]}], "the_film_is_reconstructed_here": "Its outermost cations lie up to 1.8 Å from the bulk's sites.", "Bader_charge_of_the_electrode's_nearer_half_e_per_nm2": 7.98, "outermost_non-metals'_mean_Bader_charges_e": {"N": -1.85}, "search": "PET-MAD relaxed 192 structures, and DFT tried 2. In J/m² over the chosen one they had 0.00, 0.42 in r²SCAN+rVV10, roughly, and 0.00, 0.25 on PET-MAD."}}, "r²SCAN+rVV10_structure": {"formula": "N36Sc10Al14Ti16", "cell_A": [[5.636, 0.0, 0.0], [-2.818, 4.905, 0.0], [-2.791, -0.002, 30.164]], "atoms_x_y_z_A": "N 2.30 2.46 -6.34; N 3.71 0.01 -6.34; N 0.89 0.01 -6.34; N -0.52 2.46 -6.34; Ti 2.29 0.83 -5.05; Ti 0.89 3.27 -5.05; Ti 5.13 0.83 -5.05; Ti 3.71 3.28 -5.04; N -0.54 4.10 -3.81; N 3.72 1.66 -3.81; N 2.31 4.08 -3.81; N 0.89 1.64 -3.80; Ti 3.70 0.01 -2.74; Ti -0.50 2.48 -2.58; Ti 2.31 2.44 -2.58; Ti 0.86 0.01 -2.54; Al 3.77 3.25 -0.02; Al 0.95 1.65 -0.01; Sc 0.91 4.90 0.03; N -2.62 4.90 0.54; N -0.09 3.10 0.62; N 2.73 1.80 0.63; Al 2.80 1.69 2.50; Al -0.02 3.21 2.50; Sc -2.75 4.90 2.60; N 0.78 4.90 2.95; N 3.85 3.11 3.17; N 1.03 1.79 3.17; Al 3.77 3.21 5.03; Al 0.95 1.69 5.03; Sc 0.86 4.90 5.06; N -2.69 4.90 5.48; N 2.72 1.77 5.68; N -0.09 3.13 5.68; Al 2.80 1.67 7.54; Al -0.02 3.23 7.54; Sc -2.77 4.90 7.59; N 0.78 4.90 8.03; N 3.83 3.12 8.18; N 1.01 1.78 8.18; Al 3.76 3.22 10.04; Al 0.94 1.68 10.04; Sc 0.86 4.90 10.14; N -2.67 4.90 10.51; N 2.71 1.79 10.70; N -0.11 3.11 10.70; Al 2.80 1.69 12.56; Al -0.02 3.21 12.56; Sc -2.74 4.90 12.59; N 0.80 4.90 12.96; N -1.79 3.12 13.24; N 1.02 1.78 13.24; Sc 3.70 0.00 15.07; Al 3.76 3.23 15.10; Al 0.94 1.67 15.10; N -2.68 4.90 15.67; N 2.73 1.77 15.83; N -0.09 3.14 15.83; Sc 1.82 0.01 17.46; Sc 1.85 3.22 17.47; Sc -0.96 1.68 17.48; N 3.74 0.00 18.13; N 3.72 3.28 18.62; N 0.91 1.64 18.65; Ti 3.74 0.00 20.08; Ti -1.93 4.89 20.09; Ti 2.36 2.43 20.09; Ti -0.48 2.49 20.09; N 0.94 3.27 21.29; N 2.32 0.80 21.30; N 5.14 0.84 21.30; N 3.74 3.27 21.35; Ti 3.74 1.64 22.53; Ti 0.92 1.64 22.53; Ti 2.33 4.10 22.53; Ti -0.48 4.10 22.54"}}, "notes_on_the_results": {"doubts": ["With the film polarised downwards, in r²SCAN+rVV10 a band edge at a face is past the Fermi level, so carriers have spilled into the film. "]}, "run_times": ["r²SCAN+rVV10 relaxation of the film's bulk crystal in VASP (12 atoms): 1,844 s on 32 vCPUs (AMD EPYC).", "r²SCAN+rVV10, PBEsol, LDA, RPBE, TASK band edges of the film's bulk crystal in VASP (12 atoms): 82 s on 32 vCPUs (Intel Xeon).", "HSE06 band edges of the film's bulk crystal in VASP (12 atoms): 927 s on 32 vCPUs (AMD EPYC).", "r²SCAN+rVV10 Berry phases and PBEsol optical permittivity of the film's bulk crystal in VASP (12 atoms): 672 s on 32 vCPUs (AMD EPYC).", "r²SCAN+rVV10 relaxation of an electrode's bulk crystal in VASP (8 atoms): 752 s on 16 vCPUs (AMD EPYC).", "search for an interface's structure with the learned potential PET-MAD, 4 runs (52 atoms): 140 to 218 s each on 32 vCPUs (Intel Xeon).", "first relaxation of a capacitor with the learned potential PET-MAD, 13 runs (64 to 76 atoms): 10 to 17 s each on 8 vCPUs (AMD EPYC, Intel Xeon).", "r²SCAN+rVV10 relaxation of a capacitor in VASP, with steps from PET-MAD, 13 runs (64 to 76 atoms): 775 to 1,923 s each on 32 vCPUs (AMD EPYC, Intel Xeon).", "r²SCAN+rVV10 single point of a capacitor in VASP, with Bader charges by critic2, 3 runs (76 atoms): 509 to 813 s each on 32 vCPUs (AMD EPYC).", "PBEsol, LDA, RPBE single points of a capacitor in VASP, 3 runs (76 atoms): 444 to 550 s each on 32 vCPUs (AMD EPYC).", "PBEsol single point of a capacitor in VASP, 3 runs (76 atoms): 373 to 479 s each on 32 vCPUs (AMD EPYC, Intel Xeon).", "r²SCAN+rVV10 single point of a capacitor with spin in VASP, 3 runs (76 atoms): 938 to 1,367 s each on 32 vCPUs (AMD EPYC).", "TASK single point of a capacitor in VASP, 3 runs (76 atoms): 382 to 652 s each on 32 vCPUs (AMD EPYC, Intel Xeon).", "r²SCAN+rVV10 band edges and Berry phase of a crystal that repeats the film's middle in VASP, 3 runs (12 atoms): 97 to 108 s each on 32 vCPUs (AMD EPYC)."]}